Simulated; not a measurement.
{"formula": "K4SnO4", "space_group": "P-1", "property": "doping limits", "method": {"name": "r²SCAN supercells of the charged native defects, at one k-point, corrected for their size, and set against HSE06's band edges", "program": "VASP 6.6.1, with our DFT code for the band edges and the permittivity, and pydefect 0.10.1 for the correction", "known_error": "Where two crystals' limits differed by 0.75 eV or more, the one with the lower value had reached the higher measured carrier density in 26 of 26 p-type pairs, mostly against three oxides, and 36 of 47 n-type ones, and in wide gaps the limits can be too hopeful by 0.7 eV or more."}, "notes": ["A limit is the Fermi level at which the first of these native defects costs nothing, and says nothing of whether a dopant dissolves or is shallow.", "The remaining notes are on the crystal's structure and ground state.", "The gap in r²SCAN is typically 20 to 30% too narrow, by our tests."], "caution": "Some of these results are doubtful; see the notes after them.", "structure": {"cell": {"a": 6.502, "b": 6.516, "c": 9.736, "alpha": 71.77, "beta": 79.76, "gamma": 67.15}, "sites": [["K", "2i", 0.2224, 0.4604, 0.1157], ["K", "2i", 0.2417, 0.2622, 0.5258], ["K", "2i", 0.2573, 0.9129, 0.3314], ["K", "2i", 0.2746, 0.0112, 0.9409], ["Sn", "2i", 0.2785, 0.6549, 0.7467], ["O", "2i", 0.0327, 0.7964, 0.8787], ["O", "2i", 0.1324, 0.66, 0.585], ["O", "2i", 0.4641, 0.3419, 0.8544], ["O", "2i", 0.4679, 0.8468, 0.6921]], "relaxed_in": "r²SCAN", "starting_structure": "a measured one from the Crystallography Open Database"}, "values": {"host_band_gap_eV": 4.01, "p_type_limit_above_valence_band_eV": null, "n_type_limit_below_conduction_band_eV": -0.64, "growth_for_these_limits": "the best for each doping", "are_only_lower_bounds": true}, "ground_state": {"method": "r²SCAN", "program": "our DFT code", "energy_above_hull_meV_per_atom": 0, "magnetic_order": "none"}, "notes_on_the_results": {"notes": ["The limits are from vacancies of K, Sn and O; the vacancy of a whole SnO₄ ion; interstitial K, Sn and O; the antisites O on K, O on Sn, K on O, Sn on O, Sn on K and K on Sn. Of the sites of K and O, only three each were calculated. Net charges are in brackets, with any spin. With its electrons paired, each is taken at its usual charges, or, if it has none, at growing charges of both signs, up to one that is too great for it, and beyond 4 only as far as its ions' full charges lead. Unpaired electrons are tried where one of those states has a level for them. A listed state needn't be the defect's stable one anywhere in the gap, and at a high charge may include carriers that the host traps beside it. No molecular ion was calculated as an interstitial. The supercell has 54 atoms, and its images lie 10.7 Å apart. There, at one mean-value k-point, away from Γ, VASP relaxed 128 defect structures with PBEsol, and then, with r²SCAN, each defect's best at each charge that it held. A relaxation stops, often at its first step in the second functional, once it is predicted to gain under 4 meV more in the first or 8 meV in the second, and that gain is counted. One that runs out of steps may have up to 50 meV left. The size correction (after Kumagai and Oba) uses a static permittivity of 6.7 to 8.1 by axis.", "Aligned by the mean electrostatic potential, HSE06's valence-band top lies 0.77 eV below r²SCAN's, and its conduction-band bottom 0.29 eV above r²SCAN's, whose gap is 2.96 eV with the supercell's settings. These values leave out spin–orbit coupling, which hardly changes the ground state's gap. The chemical potentials are bounded by the crystal's competing phases, calculated in our DFT code with r²SCAN at 0 K, and by O₂ at 1000 K and 1 bar, with free energies from CODATA and the NIST-JANAF tables. Any lower form of its own formula is ignored.", "p-type limit: not settled, since the whole cell rearranged around one form of K on O (3+), which might pin first. The structures that did settle put it at 0.96 eV or more, counted from the valence-band top into the gap. With the Fermi level at that value, interstitial K (+) costs nothing. This is with chemical potentials, counted from the elements at 0 K, of −1.65 eV for K, −4.10 eV for Sn and −1.10 eV for O, in equilibrium with O₂ gas at 1000 K and 1 bar and solid K₂SnO₃ from the Materials Project.", "In that growth, with the Fermi level at the valence-band top, the formation energies, in the order in which the donors would pin it, are −0.96 eV for interstitial K (+), −1.85 eV for the O vacancy (2+), −1.90 eV for Sn on K (3+), −1.56 eV for the SnO₄ vacancy (4+), −0.76 eV for K on O (3+), −0.71 eV for the SnO₄ vacancy (3+, spin 1/2), −0.39 eV for Sn on K (2+, spin 1/2), −0.30 eV for K on O (2+, spin 1/2), −0.44 eV for Sn on O (4+), 1.50 eV for Sn on O (3+, spin 1/2), 1.68 eV for interstitial Sn (2+), 0.91 eV for Sn on K (+), 1.21 eV for K on O (+), 1.49 eV for the O vacancy (+, spin 1/2), 3.32 eV for Sn on O (2+), 4.43 eV for O on Sn (2+), 3.23 eV for O on K (+), 3.63 eV for O on Sn (+, spin 1/2) and 4.50 eV for interstitial Sn (+, spin 1/2). Where a defect costs more at a greater charge, by these energies it never takes that charge with the Fermi level in the gap. For interstitial Sn (4+), a lower form of interstitial Sn (2+), interstitial Sn (3+), a lower form of Sn on O (2+), Sn on O (6+) and Sn on O (5+) there is only a rough estimate from PBEsol, by which each would pin the Fermi level later. Interstitial K (+) has 4 O at 2.66 to 2.87 Å and 4 K at 2.88 to 3.19 Å, and 2 K atoms have moved 0.6 to 0.8 Å away from it.", "n-type limit: −0.64 eV, counted from the conduction-band bottom into the gap, and so inside the band. Only with the Fermi level there would the K vacancy (−) and interstitial O (2−) cost nothing. In a gap this wide, the error in that edge leaves it open whether n-type doping is hindered. This is in the growth that favours n-type doping most, with chemical potentials, counted from the elements at 0 K, of −0.20 eV for K, −1.33 eV for Sn and −3.24 eV for O, in equilibrium with solid K₄SnO₃ from the Materials Project.", "In that growth, with the Fermi level at the conduction-band bottom, the formation energies, in the order in which the acceptors would pin it, are 0.64 eV for the K vacancy (−), 1.28 eV for interstitial O (2−), 2.50 eV for O on K (3−), 3.67 eV for K on Sn (3−), 2.85 eV for O on K (2−, spin 1/2), 6.86 eV for the Sn vacancy (4−), 3.67 eV for K on Sn (2−, spin 1/2), 7.37 eV for Sn on O (4−), 1.90 eV for interstitial O (−, spin 1/2), 3.85 eV for Sn on O (2−), 6.00 eV for the Sn vacancy (3−, spin 1/2), 9.72 eV for O on Sn (4−), 8.48 eV for O on Sn (3−, spin 1/2), 3.48 eV for Sn on O (−, spin 1/2), 4.05 eV for O on K (−), 8.38 eV for O on Sn (2−) and 8.64 eV for O on Sn (−, spin 1/2). Where a defect costs more at a greater charge, by these energies it never takes that charge with the Fermi level in the gap. For a lower form of O on Sn (4−) and O on Sn (6−) there is only a rough estimate from PBEsol, by which each would pin the Fermi level later. Around the K vacancy (−), its 5 nearest O (at first 2.69 to 3.17 Å away) move by 0.1 to 0.4 Å outwards.", "HSE06 often falls short in a gap this wide. DD-RSH-CAM, a hybrid whose exact exchange follows the crystal's screening in r²SCAN, puts the band edges 6.4 eV apart, by our DFT code and without spin–orbit coupling. In oxides that is often 0.5 eV or more too wide. With its edges in place of HSE06's, the same defects would give an n-type limit of 0.04 eV. That can't be trusted across so large a difference, but the limits from HSE06 are probably too hopeful.", "O on K (3+), O on K (2+), O on Sn (4+) and O on Sn (3+) are left out, since each doesn't hold that charge here, and takes electrons from the valence band or from distant atoms. Sn on O (+), K on O (−) and Sn on O (3−) are left out, since each doesn't hold that charge here, and gives electrons to the conduction band or to distant atoms. Whether a defect holds a charge was tested only in PBEsol or r²SCAN, so a state that is left out might be held with the Fermi level between r²SCAN's band edge and HSE06's. The n-type limit lies beyond r²SCAN's own band edge, so such a state could pin the Fermi level sooner. A hole or an electron in a wide orbital that is made of a band's own states is taken to move with that band's edge from r²SCAN to HSE06. The formation energies above include that change, which is 0.29 eV for the O vacancy (+, spin 1/2) and 0.57 eV for Sn on O (4−)."]}, "run_times": {"this_property": ["Our DFT code, r²SCAN single point (18 atoms, 32 k-points): 11 s on 4 vCPUs (AMD EPYC 9R14).", "Our DFT code, HSE06 single point with band energies (18 atoms, 32 k-points, bands at 1 k-point): 6.8 min on 16 vCPUs (AMD EPYC).", "Our DFT code, r²SCAN single point with band energies (18 atoms, 60 k-points, bands at 4 k-points): 9 s on 16 vCPUs (AMD EPYC).", "Our DFT code, r²SCAN DFPT Γ-point phonons, permittivity and Born charges with their ground state (18 atoms, 32 k-points, further k-points of its own for the field's response): 52 s on 16 vCPUs (AMD EPYC).", "pydefect, finite-size charge corrections, 164 runs: 2 to 3 s each on 4 vCPUs, summing to 5.8 min.", "Our DFT code, r²SCAN DFPT permittivity and Born charges with their ground state (18 atoms, 32 k-points, further k-points of its own for the field's response): 27 s on 16 vCPUs (Intel Xeon).", "Our DFT code, RPA@r²SCAN dielectric matrix at one q-point with its ground state (18 atoms, 4 k-points, 1,503 empty bands, 150 eV screening cutoff): 59 s on 16 vCPUs (AMD EPYC).", "Our DFT code, DD-RSH-CAM single point (18 atoms, 32 k-points): 3.1 min on 16 vCPUs (Intel Xeon).", "Our DFT code, DD-RSH-CAM's screened stand-in single point with band energies (18 atoms, 32 k-points, bands at 1 k-point): 3.6 min on 16 vCPUs (AMD EPYC).", "Its runs, timed or not, include those on the perfect crystal, and any on an element, but not those behind its hull of competing phases."]}}